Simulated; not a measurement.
{"formula": "La10GaSi5", "space_group": "C2", "property": "electric field gradients and quadrupole couplings", "method": {"name": "r²SCAN", "program": "dft", "known_error": "These runs use the DFT code's usual PAW data, as the ground state did."}, "notes": ["The gradients are for atoms at rest. Vzz is the tensor's principal value of largest size. A coupling is the size of eQVzz/h, for the isotope's tabulated quadrupole moment Q (Stone, IAEA, INDC(NDS)-0833, 2021). A site's number counts its element's sites in the structure's order.", "The gradients are those of the magnetic state, whose order, uneven filling of the orbitals or slight distortion can give a site a gradient or an asymmetry that the structure's symmetry forbids. Where it makes a site's atoms differ, the largest is given. An NQR line leaves out the hyperfine field of that order, which would split it."], "caution": "The crystal's structure or ground state is in some doubt; see the notes after the results.", "values": {"sites": {"La1": {"Vzz_1e21_V_per_m2": 8.71, "asymmetry": 0.33, "isotope": "139La", "quadrupole_coupling_size_MHz": 43.4, "highest_NQR_line_MHz": 9.19}, "La2": {"Vzz_1e21_V_per_m2": 8.7, "asymmetry": 0.51, "isotope": "139La", "quadrupole_coupling_size_MHz": 43.3, "highest_NQR_line_MHz": 9.03}, "La3": {"Vzz_1e21_V_per_m2": 8.89, "asymmetry": 0.43, "isotope": "139La", "quadrupole_coupling_size_MHz": 44.3, "highest_NQR_line_MHz": 9.31}, "La4": {"Vzz_1e21_V_per_m2": 8.66, "asymmetry": 0.6, "isotope": "139La", "quadrupole_coupling_size_MHz": 43.2, "highest_NQR_line_MHz": 8.9}, "La5": {"Vzz_1e21_V_per_m2": 7.12, "asymmetry": 0.33, "isotope": "139La", "quadrupole_coupling_size_MHz": 35.5, "highest_NQR_line_MHz": 7.52}, "Ga": {"Vzz_1e21_V_per_m2": 4.17, "asymmetry": 0.54, "Vzz_axis": "along b (towards a neighbouring Si)", "isotope": "69Ga", "quadrupole_coupling_size_MHz": 17.2, "highest_NQR_line_MHz": 9.02}, "Si1": {"Vzz_1e21_V_per_m2": 2.31, "asymmetry": 0.34}, "Si2": {"Vzz_1e21_V_per_m2": 1.15, "asymmetry": 0.09}, "Si3": {"Vzz_1e21_V_per_m2": -2.1, "asymmetry": 0.03}, "Si4": {"Vzz_1e21_V_per_m2": 3.23, "asymmetry": 0.2}}}, "structure": {"cell": {"a": 11.329, "b": 11.339, "c": 9.115, "beta": 128.36}, "sites": [["La", "4c", 0.0334, 0, 0.7096], ["La", "4c", 0.1396, 0.3167, 0.2921], ["La", "4c", 0.1539, 0.6662, 0.2939], ["La", "4c", 0.1763, 0.4865, 0.7098], ["La", "4c", 0.2219, 0.7417, 0.9373], ["Ga", "2a", 0, 0.8753, 0], ["Si", "2a", 0, 0.108, 0], ["Si", "2b", 0, 0.243, 0.5], ["Si", "2b", 0, 0.7428, 0.5], ["Si", "4c", 0.1129, 0.4924, 0.9996]], "relaxed_in": "r²SCAN", "starting_structure": "a guess, made by putting other elements into another crystal's structure, and relaxing or resizing it with learned potentials"}, "ground_state": {"method": "r²SCAN", "program": "dft", "energy_above_hull_meV_per_atom": 0, "magnetic_order": "antiferromagnetic"}, "notes_on_the_results": {"notes": ["At La1, La2, La3, La4, La5, Si1, Si2, Si3 and Si4, a coarser mesh of k-points may change the gradient by up to a quarter, or by 0.04 × 10²¹ V/m² where it is small.", "The remaining notes are on the crystal's structure and ground state.", "The crystal's relaxation began in space group Fmm2 with 16 atoms in the primitive cell, and didn't keep that symmetry.", "DFT often gives a metal weak moments that the real one lacks, so this one's may not be real.", "Against the structure on which the magnetic orders were first compared, the lowest one's relaxation strains the crystal by up to 2.3% and shifts atoms by up to 0.44 Å."]}, "run_times": {"this_property": ["r²SCAN single point with electric field gradients (32 atoms, 140 k-points, spin-polarised): 7.8 min on 60 vCPUs (Intel Xeon).", "r²SCAN single point with electric field gradients on a coarser k-mesh as a check (32 atoms, 60 k-points, spin-polarised): 20 min on 16 vCPUs (Intel Xeon).", "Together these used 13 vCPU-hours."]}}